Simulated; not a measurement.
{"formula": "In2O(PO4)", "space_group": "P-1", "property": "point defect", "of": {"defect": "C on O's site", "site": ["O", "2i", 0.2085, 0.1752, 0.7112]}, "method": {"name": "HSE06 supercell at one k-point, with the atoms held where r²SCAN left them after a search in PBEsol, and corrected for its size", "program": "VASP 6.6.1, with our DFT code for the band gap and the permittivities, and pydefect 0.10.1 for the correction", "known_error": "Only two deep acceptors' levels were checked, which were 0.06 and 0.13 eV deeper than measured."}, "notes": ["Only the nearest neighbours are listed, so longer bonds may be left out.", "The remaining notes are on the crystal's structure and ground state.", "The gap in r²SCAN is typically 20 to 30% too narrow, by our tests."], "caution": "Some of these results are doubtful; see the notes after them.", "structure": {"cell": {"a": 5.259, "b": 6.368, "c": 6.832, "alpha": 107.64, "beta": 109.26, "gamma": 95.76}, "sites": [["In", "2i", 0.0693, 0.2878, 0.0127], ["In", "2i", 0.3332, 0.8689, 0.7297], ["P", "2i", 0.334, 0.3195, 0.6042], ["O", "2i", 0.1014, 0.3064, 0.3896], ["O", "2i", 0.2085, 0.1752, 0.7112], ["O", "2i", 0.2559, 0.9865, 0.0359], ["O", "2i", 0.4216, 0.7674, 0.4375], ["O", "2i", 0.4434, 0.5639, 0.7749]], "relaxed_in": "r²SCAN", "starting_structure": "a measured one from the Crystallography Open Database"}, "values": {"host_band_gap_eV": 3.35, "stable_charges": null, "transition_levels": [{"charges": "+1/-1", "above_valence_band_eV": null, "below_conduction_band_eV": null}, {"charges": "-1/-2", "above_valence_band_eV": 2.3, "below_conduction_band_eV": 1.04}]}, "ground_state": {"method": "r²SCAN", "program": "our DFT code", "energy_above_hull_meV_per_atom": 0, "magnetic_order": "none"}, "notes_on_the_results": {"notes": ["Charges from +2 to −2 were calculated, in a supercell of 80 atoms whose images lie 10.5 Å apart. There, at one mean-value k-point, away from Γ, VASP relaxed 17 defect structures with PBEsol, and then, with r²SCAN, the best at each charge that the defect held. A relaxation stops, often at its first step in the second functional, once it is predicted to gain under 4 meV more in the first or 8 meV in the second, and that gain is counted. One that runs out of steps may have up to 50 meV left. The size correction (after Kumagai and Oba) uses a static permittivity of 11.3 to 13.2 by axis. Of three sites it is on the one that is lowest at a charge of −2, by 0.44 and 0.71 eV in PBEsol. Its other charges were started only there, and on another site its levels may differ. Of the five sites that O has, only three were calculated.", "VASP then ran HSE06 on five of the defect's structures and on the perfect cell, with the atoms held. Those are the states that were stable in r²SCAN or might become so, and the hybrid hasn't tested any other charge. The valence-band top is the perfect cell's highest level, moved by r²SCAN's step from its k-point to the true top, and the gap of 3.3 eV is HSE06's by our DFT code.", "The study in r²SCAN has these doubts. At a charge of +1, but for the move of the valence-band top to HSE06's, holes are bound hardly more deeply than in the perfect crystal, if at all, and may lie on the host. So that charge isn't counted. The closed shell at a charge of 0 came out unstable beside a stable open one, from whose structure it wasn't started. So a lower form or spin of it may have been missed, and its energy and levels aren't settled. That charge may be the lowest in mid-gap, so the energy there isn't settled. Whether a charge more positive than 0 is stable isn't known, since that turns on an energy that this method can't give. The hybrid ran only on its structures, so a level beside a charge of +1 and 0 isn't settled here either.", "As the Fermi level rises through the gap, the defect's charge seems to go from +1 to −1, then −2. (+1/−1) isn't settled, and came out 1.44 eV above the valence-band top and 1.91 eV below the conduction-band bottom. It takes more than one electron at once (negative U), and there the charge 0 lies 0.54 eV higher. (−1/−2) lies 2.30 eV above the valence-band top and 1.04 eV below the conduction-band bottom.", "Counting from the valence-band top, the study from r²SCAN's energies, in the same gap, has (+1/−1) at 1.41 eV; (−1/−2) at 2.34 eV. Not all of that study's levels are settled.", "At a charge of −2, it has 1 P at 1.69 Å, where O had 1 P at 1.55 Å, and lies 0.5 Å off the site. At a charge of −1, with one unpaired electron and 74% of the atoms' spin on one C, it has 1 P at 1.69 Å, where O had 1 P at 1.55 Å. At a charge of +1, with one unpaired electron and 75% of the atoms' spin on one C, it has 1 P at 1.72 Å, where O had 1 P at 1.55 Å.", "HSE06 often makes so wide a gap too narrow, by a few tenths of an eV or, in the widest, by over 2 eV, so levels may lie further from one edge or both than is given, and one just inside the true gap may be missed."]}, "run_times": {"this_property": ["Our DFT code, r²SCAN single point (16 atoms, 48 k-points): 12 s on 4 vCPUs (AMD EPYC).", "Our DFT code, HSE06 single point with band energies (16 atoms, 48 k-points, bands at 2 k-points): 2.2 min on 16 vCPUs (AMD EPYC).", "Our DFT code, r²SCAN single point with band energies (16 atoms, 120 k-points, bands at 4 k-points): 8 s on 16 vCPUs (AMD EPYC).", "Our DFT code, r²SCAN DFPT Γ-point phonons, permittivity and Born charges with their ground state (16 atoms, 80 k-points, further k-points of its own for the field's response): 50 s on 16 vCPUs (AMD EPYC).", "pydefect, finite-size charge corrections, 22 runs: 2 to 3 s each on 4 vCPUs, summing to 55 s.", "Its runs, timed or not, include those on the perfect crystal, and the semilocal search for the defect's structures."]}}